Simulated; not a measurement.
{"formula": "CsGdCdSe3", "space_group": "Cmcm", "property": "effective masses", "method": {"name": "r²SCAN+rVV10 without spin–orbit coupling or phonons, as the bare bands' conductivity masses, averaged over each edge's carriers at 300 K", "program": "The DFT code and BoltzTraP2 26.3.1", "known_error": "We have no test on magnets or on bands as narrow as its electrons', whose masses depend strongly on the functional, and whose real carriers often hop as small polarons."}, "notes": ["A carrier's mass is the harmonic mean over directions.", "The distance to the next band is the least at one k-point, among the states within 0.1 eV of the edge.", "Spin–orbit coupling on its heavy atoms can change the masses markedly.", "The moments are held in their order, which a real crystal may have lost at 300 K. Another order, even of nearly the same energy, can halve or double a heavy mass.", "Values are capped at 50 mₑ. A heavier mass is only rough, and the interpolation's noise can make it far too light.", "The remaining notes are on the crystal's structure and ground state.", "The gap in r²SCAN+rVV10 is typically 20 to 30% too narrow, by our tests.", "r²SCAN+rVV10 can choose the wrong magnetic order, or give one to a crystal that really has none."], "caution": "Some of these results are doubtful; see the notes after them.", "structure": {"cell": {"a": 4.281, "b": 15.797, "c": 11.156}, "sites": [["Cs", "4c", 0, 0.2571, 0.25], ["Gd", "4a", 0, 0, 0], ["Cd", "4c", 0, 0.5423, 0.25], ["Se", "4c", 0, 0.9403, 0.25], ["Se", "8f", 0, 0.3782, 0.5463]], "relaxed_in": "r²SCAN+rVV10", "starting_structure": "a measured one from the Crystallography Open Database"}, "values": {"electron_mass_mₑ": 36, "electron_masses_by_direction_mₑ": {"along c": 20, "along a": 32, "along b": "over 50"}, "electron_density_of_states_mass_mₑ": 21, "effective_density_of_conduction_states_at_300_K_per_cm3": 2.4e+21, "distance_to_the_next_conduction_band_of_its_spin_eV": 0.0, "hole_mass_mₑ": 0.94, "hole_masses_by_direction_mₑ": {"along a": 0.42, "along c": 2.1, "along b": 3.1}, "hole_density_of_states_mass_mₑ": 1.4, "effective_density_of_valence_states_at_300_K_per_cm3": 3.9e+19, "distance_to_the_next_valence_band_of_its_spin_eV": 0.0}, "ground_state": {"method": "r²SCAN+rVV10", "program": "dft", "energy_above_hull_meV_per_atom": 0, "magnetic_order": "antiferromagnetic"}, "notes_on_the_results": {"notes": ["Electrons: 20.1 mₑ along c, 31.8 along a and 310 along b, with a harmonic mean of 35.5. Their density-of-states mass, with all bands and valleys, is 21.1 mₑ. At the edge's own wavevector, the next band of its spin lies 0.05 eV higher. Among the states within 0.1 eV of the edge, that vertical distance falls to zero.", "HSE06 puts a band edge in another valley, so the masses may differ from these.", "The conduction bottom is probably gadolinium's empty 4f level, as it chiefly was in 161 of the 162 similar crystals with such heavy electrons whose edges we analysed. The electrons' masses then depend strongly on where that level falls, and in one repeat a second code's was nearly three times as heavy.", "The magnetic cell is twice as large as the crystal's primitive cell. That folds the bands, so the next band can be the same one, brought from another wavevector."]}, "run_times": {"this_property": ["r²SCAN+rVV10 single point with band energies, 8 runs (24 atoms, 72 k-points, spin-polarised): from 64 s (bands at 28 k-points) to 4.0 min (bands at 160 k-points) on 16 vCPUs (AMD EPYC), summing to 24 min.", "BoltzTraP2, band interpolation and Boltzmann transport (24 atoms, 44 bands, 696 irreducible k-points): 23 s on 4 vCPUs (AMD EPYC).", "Together these used 6.4 vCPU-hours."]}}